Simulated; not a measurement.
{"title": "HF breaking the Si–O back bond of (*O)₂SiF₂, with a second HF as the proton's relay, on bare α-quartz SiO₂(0001), closed by siloxane bridges (after 2 HF)", "sort": "cleavage of a back bond", "process": "chemical etching, by neutral molecules or atoms in a vacuum, with no ions, light or solvent", "equation": "(*O)₂SiF₂ + HF(g) + HF(g) → (*O)SiF₃ + *OH + HF(g)", "notation": "A star marks an atom that is bound to the rest of the solid, a dot a dangling bond, and (g) one molecule or atom in the gas.", "surface": "bare α-quartz SiO₂(0001), closed by siloxane bridges. The surface had already been through (*O)₄Si + HF(g) → (*O)₃SiF + *OH. Then came (*O)₃SiF + HF(g) → (*O)₂SiF₂ + *OH. Each earlier step gave the lowest such product that a search found, whatever its barrier.", "molecules": ["HF, hydrogen fluoride"], "series": [{"series": "A molecule breaks one of a surface atom's bonds (the etchant: HF; the surface: bare α-quartz SiO₂(0001), closed by siloxane bridges; the site: 1; the bond: to *O (a back bond); the atom's end groups: F₂; the atom's bonds to the solid: 2; the earlier steps: 2 × HF)", "what_changes": "the proton's relay", "here": "HF"}, {"series": "A molecule breaks one of a surface atom's bonds (the etchant: HF; the proton's relay: HF; the surface: bare α-quartz SiO₂(0001), closed by siloxane bridges; the site: 1; the atom's end groups at first: none; the kind of bond: one to the solid; the earlier steps' gas: HF)", "what_changes": "the number of earlier steps on that atom", "here": "2, (*O)₂SiF₂, bond to *O (a back bond)"}], "method": {"slab": "The slab was cut from the bulk crystal, with five planes of Si. Its lowest layers are held at the bulk's places, and their cut bonds are capped with OH. Its top was annealed with the learned potential PET-MAD-S 1.6, and r²SCAN+rVV10 then chose among several forms. For this record DFT relaxed all but the 56 held atoms of the slab's 130 (Si₃₅H₁₆O₇₇F₂), in a periodic cell of 12.88 by 12.88 Å at 120° (1.44 nm²) that is 25 Å high. The cell's sides and the held atoms' places were set beforehand, with our DFT code, another plane-wave PAW code.", "dft": "Plane-wave PAW DFT in VASP 6.6.1, with a cutoff of 500 eV, the Γ point alone, Gaussian smearing of 0.01 eV and a dipole correction. Each gas is one molecule in a box, at the same cutoff. The PAW datasets are VASP's F_GW_new, H_GW, O_GW_new and Si, whose projectors are applied in real space on slabs. Structures were converged on r²SCAN+rVV10's own forces, to 0.03 eV/Å unless a doubt says otherwise, by our optimiser, in which a learned potential only chooses the next point. Each energy is then a single point from a fresh start, with its total moment held at a whole number. Where a closed shell on a slab had orbitals that polarise easily, or a narrow gap, a start with opposed moments was tried too, and a triplet if that won, if the gap was narrow or, in r²SCAN+rVV10, if one atom had filled and empty levels close together. A molecule with a small gap was tried at other total moments. Other methods began from r²SCAN+rVV10's moments, and on a slab kept an open shell's total. The lowest state is given, and that search can miss a lower one. The values in HSE06-D3(BJ), rev-vdW-DF2 and RPBE are such single points on r²SCAN+rVV10's structures, and not those methods' own minima or saddles. RPBE has no dispersion term, so can put a state that dispersion binds, as it does a large adsorbed molecule, far too high. Short launches in RPBE start each run, seed its spins, and print the charges of r²SCAN+rVV10's orbitals, which they then hold still. Their energies and forces, of which VASP can warn, aren't used. HSE06's exact exchange is on VASP's coarser grid (PRECFOCK = Fast), which by an estimate puts about 1% of such cases off by 0.02 to 0.05 eV, or over 10% of a small value.", "search": "Paths were searched with the potential PET-MAD (PET-MAD-S 1.6, learned from r²SCAN without spin), with D3(BJ) added. From 2 choices of reacting atoms it relaxed 177 poses with the bonds half made, tried to climb from 27 of them to saddles, and drove the bonds from 16 other starts, and found 18 paths, repeats included. 6 of the lowest paths were then tried in DFT. The record gives one that runs downhill from the gas if there is one, and otherwise the lowest, preferring those without side reactions. Each saddle has a negative curvature in DFT, and was followed down on both sides. A lower path, or another reaction altogether, may exist. Any barrier between the gas and the path's start wasn't searched for in DFT. Beside those counts, a second search from 34 new starts, with another learned potential, offered DFT two further paths. The path that is given came from it. The lowest product was also sought by a second search, from new starts. Adsorbed forms were then sought again, by 234 relaxations on PET-MAD, this time also keeping those in which a proton passes to a base. DFT relaxed 1 of the new forms, which gave the adsorbed complex.", "clusters": "A value “on a cluster” is the slab's in HSE06-D3(BJ), plus the named method's less HSE06-D3(BJ)'s on H6F4O2Si2, which is cut from each structure around the reacting atoms, with H on its 4 cut bonds. A gas is its own cluster. Those runs are PySCF's, all-electron and scalar-relativistic (X2C), with density fitting and no counterpoise correction. The functionals are in x2c-TZVPPall with added diffuse functions, and the VV10 and rVV10 terms are evaluated on densities that were converged without them. CCSD(T) is on restricted Hartree–Fock orbitals in x2c-TZVPPall, with a frozen core, and without the empty natural orbitals that MP2 and HSE06 hardly fill. MP2 adds those orbitals and the step to x2c-QZVPPall with diffuse functions, without extrapolating. Whatever the cluster leaves out, such as most of a molecule's binding by dispersion, stays the hybrid's. As a test of the cut, the change from r²SCAN+rVV10 to HSE06-D3(BJ) in the barrier differs by 0.04 eV between cluster and slab, or 5% of that value. In six steps of deposition, ωB97M-V's values on a cluster lay a mean 0.07 eV (6%) from its values on the whole slab in our DFT code, mostly binding more, and 0.19 eV (25%) for one adsorption.", "zero_point_terms": "They are harmonic, from the vibrations of 10 atoms at and around the reacting bonds, with all the others held. DFT's are from central differences of 0.03 Å, which soften the turning of an X–H, so that a free H₂'s or HF's reads up to about 200i cm⁻¹. "}, "known_errors": ["Where 17 saddles from the same search were set against experiments, mostly for small molecules on silicon and metals, r²SCAN+rVV10's energy from the gas was off by 0.38 eV on average (70% of their mean size), and too low in 16. Against seven measured activation energies of eliminations from silanes, halodisilanes and germanes in the gas, r²SCAN+rVV10 with zero-point terms was off by 0.18 eV on average (8%), and missed our mark on the changes between like reactions (0.28 eV off, or about 100% of their mean size). On those molecules ωB97M-V (7%) and CCSD(T) (5%) met our marks. The highest step of one atom's removal didn't predict the measured activation energies of eight whole etches of Si and SiO₂, and missed our mark. Three of those, all by halogens or their atoms, had a stage for which no path to a stable product was found, and the other five were off by 0.8 eV on average (about 80%). These checks, and any counts of repeated searches, are from calculations in our DFT code, another code. The quickest 26 of 28 steps that were searched afresh in both codes had the same sort of outcome, though in one a search found only a part of the path. Their r²SCAN+rVV10 barriers and other energies differed by a mean 0.018 eV (under 2%), and by at most 0.05 eV but for two reaction energies (0.13 and 0.28 eV), whose searches probably found different products. The other 2 weren't compared.", "In a random 44 steps with a whole barrier, a harder search from another seed moved that by a mean 0.04 eV (3%), and lowered no highest saddle by over 0.05 eV, but in two it found only a barrier 0.3 or 0.5 eV (5 or 48%) higher. Of eight with a partial or stray path, it lowered one by 1.05 eV (75% of those barriers' mean). Of 11 with no barrier, it gave a saddle in one. ", "Energies are electronic ones, extrapolated to no smearing, with no zero-point, thermal or entropy terms and no spin–orbit coupling. They hold for this slab and coverage, and the slab's size wasn't varied for this case.", "A lower adsorbed form may still lie nearby. ", "A surface that earlier steps prepared may not be in its lowest form. "], "reacting_bonds": {"mechanism_searched": "The reacting Si atom gains F, and the O atom from which it parts gains H. The proton goes by way of a second HF, which takes it and gives up one of its own.", "site_and_mechanism": "by a relay", "bonds_to_form": ["Si64–F131", "F133–H132", "O83–H134"], "bonds_to_break": ["F131–H132", "F133–H134", "Si64–O83"]}, "outcome": "One saddle was found on the path.", "values": [{"quantity": "barrier", "definition": "The energy of the saddle less that of the adsorbed complex. The path itself starts 0.12 eV above the latter, and no barrier between those two was calculated.", "eV": {"r²SCAN+rVV10": 0.79, "CCSD(T) on a cluster": 1.1, "HSE06-D3(BJ)": 0.91, "rev-vdW-DF2": 0.75, "RPBE": 0.96, "ωB97M-V on a cluster": 0.96}, "agreement": "The slab's 3 methods with dispersion span 0.16 eV, or 20% of r²SCAN+rVV10's value.", "zero_point_term_to_add_eV": {"r²SCAN+rVV10": -0.08}}, {"quantity": "saddle's energy from the gas", "definition": "The energy of the saddle less that of the reactants apart. It's negative where the saddle lies below the gas's level.", "eV": {"r²SCAN+rVV10": -0.06, "CCSD(T) on a cluster": 0.43, "HSE06-D3(BJ)": 0.22, "rev-vdW-DF2": 0.02, "RPBE": 0.75, "ωB97M-V on a cluster": 0.25}, "agreement": "The slab's 3 methods with dispersion disagree on the sign, and span 0.28 eV. RPBE, without dispersion, has the opposite sign to r²SCAN+rVV10. CCSD(T) on a cluster has the opposite sign to r²SCAN+rVV10. ωB97M-V on a cluster has the opposite sign to r²SCAN+rVV10.", "zero_point_term_to_add_eV": {"r²SCAN+rVV10": 0.07}}, {"quantity": "reverse barrier", "definition": "The energy of the saddle less that of the path's end.", "eV": {"r²SCAN+rVV10": 0.73, "CCSD(T) on a cluster": 0.98, "HSE06-D3(BJ)": 0.78, "rev-vdW-DF2": 0.67, "RPBE": 0.94, "ωB97M-V on a cluster": 0.85}, "agreement": "The slab's 3 methods with dispersion span 0.11 eV, or 15% of r²SCAN+rVV10's value.", "zero_point_term_to_add_eV": {"r²SCAN+rVV10": -0.09}}, {"quantity": "adsorption energy", "definition": "The energy of the adsorbed complex less that of the reactants apart. It's negative where the gas binds, before it reacts. Only places near the reacting sites were searched.", "eV": {"r²SCAN+rVV10": -0.85, "CCSD(T) on a cluster": -0.68, "HSE06-D3(BJ)": -0.7, "rev-vdW-DF2": -0.73, "RPBE": -0.21, "ωB97M-V on a cluster": -0.71}, "agreement": "The slab's 3 methods with dispersion agree on the sign, and span 0.15 eV, or 18% of r²SCAN+rVV10's value. RPBE, without dispersion, has the same sign as r²SCAN+rVV10.", "zero_point_term_to_add_eV": {"r²SCAN+rVV10": 0.15}}, {"quantity": "reaction energy", "definition": "The energy of the products apart less that of the reactants apart. It's negative where the step releases energy. The surface after was relaxed from this path's end, and may not be in its lowest form.", "eV": {"r²SCAN+rVV10": -0.41, "CCSD(T) on a cluster": -0.25, "HSE06-D3(BJ)": -0.24, "rev-vdW-DF2": -0.32, "RPBE": -0.1, "ωB97M-V on a cluster": -0.27}, "agreement": "The slab's 3 methods with dispersion agree on the sign, and span 0.17 eV, or 41% of r²SCAN+rVV10's value. RPBE, without dispersion, has the same sign as r²SCAN+rVV10.", "zero_point_term_to_add_eV": {"r²SCAN+rVV10": 0.09}}, {"quantity": "reaction energy to the lowest product found", "definition": "The same equation's energy, to the lowest product of a separate search over sites and conformers, which a learned potential proposed and DFT relaxed. No path to that product was calculated. This case's series take this value. Its route or site: by a relay. In it Si64 is bonded to F129, F127, F131 and O83; O120 is bonded to H134 and Si85; F131 is bonded to Si64; H134 is bonded to O120.", "eV": {"r²SCAN+rVV10": -0.61, "HSE06-D3(BJ)": -0.5, "rev-vdW-DF2": -0.55, "RPBE": -0.39}, "agreement": "The slab's 3 methods with dispersion agree on the sign, and span 0.11 eV, or 18% of r²SCAN+rVV10's value. RPBE, without dispersion, has the same sign as r²SCAN+rVV10."}, {"quantity": "reaction energy before anything leaves", "definition": "The energy of the path's end less that of the reactants apart.", "eV": {"r²SCAN+rVV10": -0.79, "CCSD(T) on a cluster": -0.55, "HSE06-D3(BJ)": -0.56, "rev-vdW-DF2": -0.64, "RPBE": -0.19, "ωB97M-V on a cluster": -0.6}, "agreement": "The slab's 3 methods with dispersion agree on the sign, and span 0.23 eV, or 29% of r²SCAN+rVV10's value. RPBE, without dispersion, has the same sign as r²SCAN+rVV10.", "zero_point_term_to_add_eV": {"r²SCAN+rVV10": 0.16}}, {"quantity": "desorption energy of what leaves", "definition": "The energy of the products apart less that of the path's end. It includes the surface's relaxation afterwards, and no barrier to it was searched for. In r²SCAN+rVV10 its surface after the step lies 0.20 eV above the lowest product found, so a better way to the gas may need up to that much less.", "eV": {"r²SCAN+rVV10": 0.39, "CCSD(T) on a cluster": 0.3, "HSE06-D3(BJ)": 0.33, "rev-vdW-DF2": 0.32, "RPBE": 0.09, "ωB97M-V on a cluster": 0.33}, "agreement": "The slab's 3 methods with dispersion agree on the sign, and span 0.07 eV, or 18% of r²SCAN+rVV10's value. RPBE, without dispersion, has the same sign as r²SCAN+rVV10.", "zero_point_term_to_add_eV": {"r²SCAN+rVV10": -0.07}}], "rate_constants": {"about": "log₁₀ of rates in s⁻¹ over one saddle at one site, by harmonic transition-state theory. Each takes its method's energies, and r²SCAN+rVV10's quantum vibrations of the atoms that the zero-point terms cover, with those under 50 cm⁻¹ raised to that. The spread is that of the methods with dispersion. It isn't the whole error, since tunnelling, other paths, anharmonic motion and the other atoms' entropy are left out. None is given where a barrier is too low for the theory, or from a molecule that the method binds by under 3kT. They haven't been checked against measurements, and aren't rates of growth or etching.", "tables": [{"of": "From the adsorbed complex over the saddle. The molecule can desorb instead, so this doesn't rank gases by how readily they react.", "rates": [{"celsius": 25, "log10_per_second": {"r²SCAN+rVV10": 0.0, "CCSD(T) on a cluster": -5.3, "HSE06-D3(BJ)": -2.1, "rev-vdW-DF2": 0.6, "RPBE": null, "ωB97M-V on a cluster": -3.0}, "spread_in_decades": 5.9}, {"celsius": 250, "log10_per_second": {"r²SCAN+rVV10": 4.8, "CCSD(T) on a cluster": 1.8, "HSE06-D3(BJ)": 3.6, "rev-vdW-DF2": 5.2, "RPBE": null, "ωB97M-V on a cluster": 3.1}, "spread_in_decades": 3.4}, {"celsius": 600, "log10_per_second": {"r²SCAN+rVV10": 7.3, "CCSD(T) on a cluster": 5.5, "HSE06-D3(BJ)": 6.6, "rev-vdW-DF2": 7.5, "RPBE": null, "ωB97M-V on a cluster": 6.3}, "spread_in_decades": 2.0}]}, {"of": "Backwards from the path's end over the saddle. The molecule can desorb instead, so this doesn't rank gases by how readily they react.", "rates": [{"celsius": 25, "log10_per_second": {"r²SCAN+rVV10": 0.9, "CCSD(T) on a cluster": -3.3, "HSE06-D3(BJ)": 0.0, "rev-vdW-DF2": 1.9, "RPBE": null, "ωB97M-V on a cluster": -1.2}, "spread_in_decades": 5.2}, {"celsius": 250, "log10_per_second": {"r²SCAN+rVV10": 5.2, "CCSD(T) on a cluster": 2.8, "HSE06-D3(BJ)": 4.7, "rev-vdW-DF2": 5.8, "RPBE": null, "ωB97M-V on a cluster": 4.0}, "spread_in_decades": 3.0}, {"celsius": 600, "log10_per_second": {"r²SCAN+rVV10": 7.4, "CCSD(T) on a cluster": 6.0, "HSE06-D3(BJ)": 7.1, "rev-vdW-DF2": 7.8, "RPBE": null, "ωB97M-V on a cluster": 6.7}, "spread_in_decades": 1.8}]}]}, "states": {"about": "All of these are r²SCAN+rVV10's, unless a key names another method. An atom's number is its place in the cell, and a bonded neighbour is any atom within about 1.3 times the sum of the covalent radii, which at a saddle can be a mere contact. Energies count from the surface before the step, with any arriving gas far away. An imaginary wavenumber is from DFT's curvature along a direction that the optimiser's model gave, so its size is roughly a lower limit. Stiff vibrations are the harmonic ones above 1300 cm⁻¹, of the atoms around the reacting bonds alone. A slab's gap and edges are those of the whole thin slab at its k-points, surface states and underside included, so they aren't the material's own. Where a molecule has no bound empty level, its LUMO is a state of its box. The dipole is the whole cell's, and is positive where its positive end is on top. Bader's charges are from VASP's smooth valence density, in basins that critic2 found, and in tests lay up to 0.23 e from those of our DFT code (about 6% of Si's, and 10% of H's). ", "in_order": [{"state": "the surface before the step", "is": "a minimum", "lengths_Å": {"Si64–O83": 1.61}, "bonded_neighbours_Å": {"Si64": "F129 1.56, F127 1.57, O83 1.61, O120 1.61", "O83": "Si64 1.61, Si90 1.61"}, "bader_charges_e": {"Si64": 3.27, "O83": -1.61}, "gap_eV": {"r²SCAN+rVV10": 6.34, "HSE06-D3(BJ)": 7.52}, "band_edges_from_the_vacuum_eV": {"r²SCAN+rVV10": {"highest_filled": -8.85, "lowest_empty": -2.51}, "HSE06-D3(BJ)": {"highest_filled": -9.76, "lowest_empty": -2.25}}, "dipole_e_Å": -0.56, "angles_deg": {"Si64–O83–Si90": 128}}, {"state": "the first arriving gas", "is": "a molecule of HF", "lengths_Å": {"F131–H132": 0.92}, "stiff_vibrations_per_cm": [4055], "bonded_neighbours_Å": {"F131": "H132 0.92", "H132": "F131 0.92"}, "bader_charges_e": {"F131": -0.77, "H132": 0.77}, "homo_lumo_gap_eV": {"r²SCAN+rVV10": 9.72, "HSE06-D3(BJ)": 10.73}}, {"state": "the second arriving gas", "is": "a molecule of HF", "lengths_Å": {"F133–H134": 0.92}, "stiff_vibrations_per_cm": [4055], "bonded_neighbours_Å": {"F133": "H134 0.92", "H134": "F133 0.92"}, "bader_charges_e": {"F133": -0.77, "H134": 0.77}, "homo_lumo_gap_eV": {"r²SCAN+rVV10": 9.72, "HSE06-D3(BJ)": 10.73}}, {"state": "the adsorbed complex", "is": "a minimum off the path, the lowest that was found with the gas whole, which may lie at another site", "energy_eV": -0.85, "lengths_Å": {"F133–H132": 1.65, "F131–H132": 0.94, "F133–H134": 0.95, "H134–O84": 1.72, "F131–Si85": 2.89}, "stiff_vibrations_per_cm": [3503, 3646], "bonded_neighbours_Å": {"O84": "Si91 1.64, Si65 1.64", "Si85": "O120 1.59, O78 1.60, O77 1.61, O50 1.67", "F131": "H132 0.94", "H132": "F131 0.94", "F133": "H134 0.95", "H134": "F133 0.95"}, "bader_charges_e": {"O84": -1.62, "Si85": 3.25, "F131": -0.82, "H132": 0.8, "F133": -0.83, "H134": 0.82, "sum over the atoms from the gas": -0.03}, "gap_eV": {"r²SCAN+rVV10": 6.29, "HSE06-D3(BJ)": 7.47}, "dipole_e_Å": -0.83}, {"state": "the path's start", "is": "a minimum", "energy_eV": -0.73, "lengths_Å": {"Si64–F131": 2.77, "F133–H132": 1.64, "O83–H134": 2.89, "F131–H132": 0.94, "F133–H134": 0.95, "Si64–O83": 1.62}, "stiff_vibrations_per_cm": [3529, 3685], "bonded_neighbours_Å": {"Si64": "F129 1.56, F127 1.57, O83 1.62, O120 1.63", "O83": "Si90 1.61, Si64 1.62", "F131": "H132 0.94", "H132": "F131 0.94", "F133": "H134 0.95", "H134": "F133 0.95"}, "bader_charges_e": {"Si64": 3.28, "O83": -1.61, "F131": -0.81, "H132": 0.79, "F133": -0.79, "H134": 0.78, "sum over the atoms from the gas": -0.03}, "gap_eV": {"r²SCAN+rVV10": 6.34, "HSE06-D3(BJ)": 7.53}, "dipole_e_Å": -0.95}, {"state": "the saddle", "is": "a saddle", "energy_eV": -0.06, "lengths_Å": {"Si64–F131": 1.85, "F133–H132": 1.12, "O83–H134": 1.19, "F131–H132": 1.17, "F133–H134": 1.16, "Si64–O83": 1.74}, "angles_deg": {"H132–F131–Si64": 116, "O83–Si64–F131": 83, "F131–H132–F133": 157, "H134–F133–H132": 84, "F133–H134–O83": 161, "Si64–O83–H134": 114}, "imaginary_wavenumber_per_cm": 671, "stiff_vibrations_per_cm": [1417, 1697, 2073], "bonded_neighbours_Å": {"Si64": "F127 1.58, F129 1.58, F131 1.85, O120 1.69, O83 1.74", "O83": "H134 1.19, Si90 1.66, Si64 1.74", "F131": "H132 1.17, Si64 1.85", "H132": "F133 1.12, F131 1.17", "F133": "H132 1.12, H134 1.16", "H134": "F133 1.16, O83 1.19"}, "bader_charges_e": {"Si64": 3.29, "O83": -1.56, "F131": -0.8, "H132": 0.75, "F133": -0.73, "H134": 0.7}, "gap_eV": {"r²SCAN+rVV10": 6.37, "HSE06-D3(BJ)": 7.55}, "dipole_e_Å": -0.59}, {"state": "the path's end", "is": "a minimum", "energy_eV": -0.79, "lengths_Å": {"Si64–F131": 1.58, "F133–H132": 0.93, "O83–H134": 0.97, "F131–H132": 1.8, "F133–H134": 1.81, "Si64–O83": 2.92}, "stiff_vibrations_per_cm": [3572, 3823], "bonded_neighbours_Å": {"Si64": "F127 1.56, F129 1.57, F131 1.58, O120 1.61", "O83": "H134 0.97, Si90 1.62", "F131": "Si64 1.58", "H132": "F133 0.93", "F133": "H132 0.93", "H134": "O83 0.97"}, "bader_charges_e": {"Si64": 3.28, "O83": -1.5, "F131": -0.83, "H132": 0.8, "F133": -0.79, "H134": 0.71}, "gap_eV": {"r²SCAN+rVV10": 6.27, "HSE06-D3(BJ)": 7.46}, "dipole_e_Å": -0.33}, {"state": "the surface after the step", "is": "a minimum", "lengths_Å": {"Si64–F131": 1.56, "O83–H134": 0.97, "Si64–O83": 2.93}, "stiff_vibrations_per_cm": [3767], "bonded_neighbours_Å": {"Si64": "F127 1.56, F131 1.56, F129 1.57, O120 1.62", "O83": "H134 0.97, Si90 1.62", "F131": "Si64 1.56", "H134": "O83 0.97"}, "bader_charges_e": {"Si64": 3.28, "O83": -1.48, "F131": -0.83, "H134": 0.69}, "gap_eV": {"r²SCAN+rVV10": 6.26, "HSE06-D3(BJ)": 7.45}, "band_edges_from_the_vacuum_eV": {"r²SCAN+rVV10": {"highest_filled": -8.65, "lowest_empty": -2.39}, "HSE06-D3(BJ)": {"highest_filled": -9.58, "lowest_empty": -2.13}}, "dipole_e_Å": -0.46}, {"state": "the leaving gas", "is": "a molecule of HF", "lengths_Å": {"F133–H132": 0.92}, "stiff_vibrations_per_cm": [4050], "bonded_neighbours_Å": {"H132": "F133 0.92", "F133": "H132 0.92"}, "bader_charges_e": {"H132": 0.77, "F133": -0.77}, "homo_lumo_gap_eV": {"r²SCAN+rVV10": 9.72, "HSE06-D3(BJ)": 10.72}}]}, "structures": {"about": "Positions in Å of the reacting groups and the atoms that hold them, with the vacuum along +z. The minima and saddles are r²SCAN+rVV10's. The slab is periodic in its plane, so two bonded atoms may be printed a cell apart.", "the path's start": "Si64 -1.55 2.73 15.21; O83 -2.70 3.59 14.47; Si90 -3.82 3.02 13.47; O120 -0.82 1.93 14.00; F127 -2.12 1.62 16.16; F129 -0.54 3.61 16.01; F131 -3.03 3.98 17.19; H132 -3.03 4.86 16.87; F133 -2.93 6.33 16.13; H134 -2.51 6.35 15.28", "the saddle": "Si64 -1.42 2.63 15.40; O83 -2.68 3.53 14.60; Si90 -3.77 2.97 13.47; O120 -0.93 1.97 13.92; F127 -1.95 1.30 16.07; F129 0.00 3.14 15.86; F131 -2.03 3.53 16.89; H132 -2.69 4.48 16.69; F133 -3.29 5.20 16.09; H134 -3.08 4.47 15.21", "the path's end": "Si64 -1.14 1.83 15.68; O83 -2.73 3.78 14.19; Si90 -3.91 3.08 13.34; O120 -0.81 1.87 14.11; F127 -2.61 1.43 16.02; F129 -0.18 0.80 16.38; F131 -0.87 3.23 16.38; H132 -1.84 4.73 16.56; F133 -2.56 5.30 16.38; H134 -2.94 4.51 14.80"}, "notes_on_the_results": {"doubts": ["Its highest filled level lies at its back."]}, "run_times": ["search for the lowest product with the learned potential PET-MAD and D3(BJ), 4 runs (128 to 134 atoms): 300 to 717 s each on 16 vCPUs (AMD EPYC, Intel Xeon).", "relaxations with the learned potential PET-MAD and D3(BJ), 2 runs (128 to 130 atoms): 49 to 226 s each on 8 vCPUs (AMD EPYC, Intel Xeon).", "search for the step's paths with the learned potential PET-MAD and D3(BJ) (134 atoms): 8,747 s on 16 vCPUs (AMD EPYC).", "starts for a second search with the learned potential PET-MAD and D3(BJ) (134 atoms): 550 s on 8 vCPUs (AMD EPYC).", "searches for saddles and their ends with a learned potential, and not DFT (134 atoms): 18 s on one shared H100.", "single points on a second search's paths with the learned potential PET-MAD and D3(BJ) (134 atoms): 216 s on 4 vCPUs (AMD EPYC).", "first guesses at the step's saddles with the learned potential PET-MAD and D3(BJ) (132 atoms): 440 s on 16 vCPUs (AMD EPYC).", "relaxations with a learned potential, and not DFT (132 atoms): 56 s on one shared H100.", "checks of the proposed structures with the learned potential PET-MAD and D3(BJ) (132 atoms): 40 s on 8 vCPUs (AMD EPYC).", "search for adsorbed complexes with the learned potential PET-MAD and D3(BJ), 2 runs (134 atoms): 488 to 499 s each on 16 vCPUs (Intel Xeon).", "single points of a molecule or a capped cluster in HSE06-D3(BJ), ωB97M-V, r²SCAN+rVV10, in a triple-zeta basis, in PySCF, 8 runs (2 to 14 atoms): 7 to 102 s each on 8 vCPUs (AMD EPYC).", "CCSD(T) of a molecule or a capped cluster in a triple-zeta basis, with MP2 in a quadruple-zeta one, in PySCF, 3 runs (2 to 10 atoms): 6 to 146 s each on 8 vCPUs (AMD EPYC).", "CCSD(T) of a molecule or a capped cluster in a triple-zeta basis, with MP2 in a quadruple-zeta one, in PySCF, 5 runs (12 to 14 atoms): 104 to 422 s each on 16 vCPUs (AMD EPYC)."]}